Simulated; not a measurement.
{"formula": "Na4UHf3S8", "space_group": "R-3m", "property": "magnetic ground state among collinear orders", "method": {"name": "r²SCAN", "program": "dft", "known_error": "On compounds of Ce, Yb and the actinides in our tests, it told rightly whether a magnet has a net moment or is an antiferromagnet in 29 of 41, and gave moments to 30 of 43 that have no magnetic order. Its competing phases and elements may have used any of our builds. Put on one zero, their energies agreed within 0.13 meV per atom in nine of ten, but about one magnetic run in fifty ended in another state."}, "notes": ["The moments are spins alone, and a site's is that within a sphere whose radius is about 0.4 of its atom's shortest bond.", "The values with spin–orbit coupling rest on a further run, with no atom moved and the spins started along c. All the others leave it out. A small change in an actinide's spin doesn't show that the coupling matters little.", "A partly filled 5f shell has several states in r²SCAN, and a calculation can end in one that is up to 0.1 eV per atom above the lowest, with another gap and another ranking of the magnetic orders. In our tests, r²SCAN's volumes for metals with moments on uranium ran from 4% too small to 7% too large.", "The moments on uranium are the spins alone, without the orbital moment, which opposes the spin and is usually as large or larger. The real moments on uranium, and their order, may be quite different, and in many such metals they vanish.", "The fillings of the 5f orbitals in these states weren't compared, so some of the difference between them may not be a coupling of the spins.", "DFT can miss strong correlation in the 5f bands of uranium, so the real states at the Fermi level may be quite different.", "r²SCAN can give a metal moments that are too large, or that the real one lacks, and can choose the wrong order."], "caution": "Some of these results are doubtful; see the notes after them.", "structure": {"cell": {"a": 7.445, "c": 20.282}, "sites": [["Na", "3a", 0, 0, 0], ["Na", "9e", 0.5, 0, 0], ["U", "3b", 0, 0, 0.5], ["Hf", "9d", 0.5, 0, 0.5], ["S", "6c", 0, 0, 0.2398], ["S", "18h", 0.1582, 0.8418, 0.0906]], "relaxed_in": "r²SCAN", "starting_structure": "a calculated one from the Alexandria database"}, "values": {"magnetic_order": "antiferromagnetic", "kind_of_order_is_decided_in_this_method": true, "net_moment_μB_per_formula_unit": 0.0, "site_moments_μB": {"U": [2.24, -2.24], "Hf": [0.15, -0.15, 0.0]}, "with_spin_orbit": {"sizes_of_spin_moments_μB": {"U": 2.08, "Hf": {"from": 0.0, "to": 0.15}}}, "without_it_on_the_same_k_points": {"sizes_of_spin_moments_μB": {"U": 2.29, "Hf": {"from": 0.0, "to": 0.2}}}, "list_of_orders": [{"order": "the ground state's order (spins opposed in 2/3 of the U–U pairs at 7.46 Å and 2/3 at 8.00 Å)", "energy_meV_per_magnetic_atom": -32}, {"order": "spins opposed in none of the U–U pairs at 7.46 Å and all at 8.00 Å", "energy_meV_per_magnetic_atom": -8.4}, {"order": "spins opposed in 2/3 of the U–U pairs at 7.46 Å and 1/3 at 8.00 Å", "energy_meV_per_magnetic_atom": -4.4}, {"order": "parallel spins", "energy_meV_per_magnetic_atom": 0}]}, "ground_state": {"method": "r²SCAN", "program": "dft", "energy_above_hull_meV_per_atom": 45}, "notes_on_the_results": {"notes": ["By their coarse meshes of k-points, the list's energies can be several meV off.", "Spins are opposed in 2/3 of the U–U pairs at 7.44 Å and in 2/3 at 8.01 Å. The spins form alternating (012) layers, 5.4 Å apart. With its spins parallel, the net moment is 2.95 μB per formula unit, which counts the spin outside the spheres too.", "This is the lowest state found from seven collinear starts. The list's distances and energies, per U, are from rougher runs with fewer k-points, on the structure relaxed from parallel spins. With the two compared states relaxed and with the full k-points, this state lies 37 meV per U below parallel spins. The list leaves out the state without moments, which lies at +830."]}}